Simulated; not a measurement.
{"formula": "C10H22N2O4Zn", "space_group": "C2/c", "property": "Bader charges", "method": {"name": "r²SCAN+rVV10, with Bader's analysis of the density", "program": "our DFT code", "known_error": "In our tests on over 100 crystals, our DFT code's and VASP's mean charges of an element differed by 0.01 e in the median, and by about 0.3 e at most, in perchlorates, where our DFT code's match a calculation with all the electrons."}, "notes": ["Sites are numbered by element in the order of the structure's list, and are given only where an element's atoms differ by 0.05 e or more.", "A Bader charge is not an oxidation state: in a salt it's usually smaller, and in an alloy it also counts how the atoms share the space.", "Our own script averages the atoms' charges, and gives any maximum of the density on a bond between two like atoms of a non-metal or metalloid to those atoms.", "The remaining notes are on the crystal's structure and ground state.", "In a crystal of molecules, the gap in r²SCAN+rVV10 was typically 35 to 45% narrower than by G₀W₀ in our tests."], "values": {"mean_charges_e": {"N": -1.11, "H": 0.04, "Zn": 1.29, "C": 0.51, "O": -1.27}, "charges_of_unlike_sites_e": {"H1": 0.04, "H2": 0.08, "H3": 0.04, "H4": 0.09, "H5": 0.02, "H6": 0.04, "H7": 0.03, "H8": 0.02, "H9": 0.02, "H10": 0.05, "H11": 0.04, "C1": 0.29, "C2": 1.68, "C3": 0.31, "C4": -0.06, "C5": 0.3}, "mean_basin_volumes_Å3": {"N": 8.8, "H": 6.3, "Zn": 10.4, "C": 8.1, "O": 16.8}}, "structure": {"cell": {"a": 14.805, "b": 7.161, "c": 11.991, "beta": 96.73}, "sites": [["N", "8f", 0.0908, 0.0364, 0.2175], ["H", "8f", -0.0032, 0.2063, 0.1215], ["H", "8f", 0.0751, 0.3329, 0.2148], ["H", "8f", 0.0757, 0.0119, 0.5439], ["H", "8f", 0.0849, 0.4233, 0.523], ["H", "8f", 0.1374, 0.0827, 0.3884], ["H", "8f", 0.1654, 0.1375, 0.6225], ["H", "8f", 0.17, 0.4092, 0.0538], ["H", "8f", 0.1787, 0.1046, 0.0955], ["H", "8f", 0.1913, 0.3995, 0.4663], ["H", "8f", 0.2036, 0.0734, 0.817], ["H", "8f", 0.2105, 0.1707, 0.2922], ["Zn", "4e", 0, 0.8224, 0.25], ["C", "8f", 0.0332, 0.2064, 0.2062], ["C", "8f", 0.1021, 0.3899, 0.8871], ["C", "8f", 0.1301, 0.0038, 0.6132], ["C", "8f", 0.1397, 0.5029, 0.9879], ["C", "8f", 0.165, 0.0563, 0.3096], ["O", "8f", 0.0343, 0.2826, 0.9004], ["O", "8f", 0.1347, 0.3999, 0.7962]], "relaxed_in": "r²SCAN+rVV10", "starting_structure": "a measured one from the Crystallography Open Database"}, "ground_state": {"method": "r²SCAN+rVV10", "program": "our DFT code", "energy_above_hull_meV_per_atom": 107, "magnetic_order": "none"}, "notes_on_the_results": {"notes": ["The remaining notes are on the crystal's structure and ground state.", "Its volume ends 8% smaller than in the measured structure from which it began. The calculation leaves out thermal and zero-point expansion."]}, "run_times": {"this_property": ["Our DFT code, r²SCAN+rVV10 single point with Bader charges (78 atoms, 72 k-points): 61 s on 16 vCPUs (Intel Xeon)."]}}